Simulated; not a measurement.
{"formula": "Pt3Ga", "space_group": "Pm-3m", "property": "plasma frequency and Fermi velocity", "method": {"name": "r²SCAN", "program": "The DFT code and BoltzTraP2 26.3.1", "known_error": "In our tests on 28 metals, its plasma frequencies missed the measured ones by 13% in the median and were mostly too high, most of all in the magnets Fe and FeSn, at 1.7 and 2.6 times the measured."}, "notes": ["BoltzTraP2 interpolated the bands from 140 irreducible k-points. The sums over the Fermi surface are at 300 K, without spin–orbit coupling. The plasma frequency is Drude's, unscreened. All electrons are taken to have one mean free path λ, which isn't calculated. Correlations that make electrons heavier are left out.", "The remaining notes are on the crystal's structure and ground state.", "A real form can lie above another if it is made at high pressure or temperature. DFT can also misrank two forms, as r²SCAN puts rutile above anatase, and hcp Co above bcc."], "structure": {"cell": {"a": 3.908}, "sites": [["Pt", "3c", 0, 0.5, 0.5], ["Ga", "1a", 0, 0, 0]], "relaxed_in": "r²SCAN", "starting_structure": "a calculated one from the Materials Project"}, "values": {"plasma_frequency_eV": 4.13, "rms_fermi_velocity_1e5_m_per_s": 3.75, "resistivity_times_mean_free_path_1e-16_ohm_m2": 11.3}, "ground_state": {"method": "r²SCAN", "program": "dft", "energy_above_hull_meV_per_atom": 21, "magnetic_order": "none"}, "notes_on_the_results": {"notes": ["The remaining notes are on the crystal's structure and ground state.", "The crystal lies 21 meV per atom above another structure of this formula, a measured one (COD 1523390) in space group P4/mbm."]}, "run_times": {"this_property": ["r²SCAN single point with band energies, 3 runs (4 atoms, 686 k-points): from 6 s (bands at 60 k-points) to 10 s (bands at 320 k-points) on 4 vCPUs (AMD EPYC), summing to 23 s.", "BoltzTraP2, band interpolation and Boltzmann transport, 2 runs (4 atoms, 7 bands): 5 s (60 irreducible k-points) and 7 s (140 irreducible k-points) on 4 vCPUs (Intel Xeon).", "Together these used 2.3 vCPU-minutes."]}}